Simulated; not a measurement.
{"formula": "C5H5N2NaO4", "space_group": "P-1", "property": "spin–orbit splittings at the band edges", "method": {"name": "r²SCAN with spin–orbit coupling", "program": "dft", "known_error": "In our tests on 11 semiconductors with no atom heavier than tellurium, r²SCAN's split-off energies were typically 5% under the measured ones (in Carrier and Wei, arXiv:cond-mat/0403409), while its gaps are usually too narrow, and its spin splittings have had only one test against measurement (Sakano et al., arXiv:1205.3005)."}, "notes": ["The bands, and so the gap, were made self-consistent with spin–orbit coupling, with no atom moved.", "The crystal has an inversion, which with time reversal keeps every level twofold, so no band's spins are split.", "Coordinates of k are in the reciprocal axes of the conventional cell.", "The remaining notes are on the crystal's structure and ground state.", "The gap in r²SCAN+rVV10 is typically 20 to 30% too narrow, by our tests."], "structure": {"cell": {"a": 3.508, "b": 10.077, "c": 10.629, "alpha": 108.53, "beta": 99.58, "gamma": 94.17}, "sites": [["Na", "2i", 0.2467, 0.1107, 0.4249], ["C", "2i", 0.3902, 0.2204, 0.163], ["C", "2i", 0.4081, 0.1719, 0.8702], ["C", "2i", 0.4338, 0.7071, 0.0247], ["C", "2i", 0.4417, 0.6819, 0.8878], ["C", "2i", 0.4395, 0.1669, 0.7379], ["O", "2i", 0.0896, 0.4627, 0.8227], ["O", "2i", 0.1829, 0.719, 0.513], ["O", "2i", 0.2752, 0.5356, 0.6678], ["O", "2i", 0.306, 0.0643, 0.6321], ["N", "2i", 0.2532, 0.1399, 0.2055], ["N", "2i", 0.2606, 0.5548, 0.7899], ["H", "2i", 0.0461, 0.6417, 0.4327], ["H", "2i", 0.2403, 0.6709, 0.5789], ["H", "2i", 0.2589, 0.0812, 0.8843], ["H", "2i", 0.2863, 0.6208, 0.0464], ["H", "2i", 0.4054, 0.738, 0.2703]], "relaxed_in": "r²SCAN+rVV10", "starting_structure": "a measured one from the Crystallography Open Database"}, "values": {"r²SCAN_gap_without_the_coupling_eV": 1.95, "r²SCAN_gap_with_the_coupling_eV": 1.95, "valence_top_at": "Γ", "conduction_bottom_at": "near k = (−0.5, 0.43, 0.06)", "valence_spin_splitting_meV": 0, "valence_spin_splitting_coefficient_α_eV_Å": 0, "conduction_spin_splitting_meV": 0, "conduction_spin_splitting_coefficient_α_eV_Å": 0}, "ground_state": {"method": "r²SCAN+rVV10", "program": "dft", "energy_above_hull_meV_per_atom": 417, "magnetic_order": "none"}, "notes_on_the_results": {"notes": ["Without the coupling, neither edge is a threefold level that lies clear of the other bands, so no split-off energy is given."]}, "run_times": {"this_property": ["r²SCAN single point, 2 runs (34 atoms): 6 s (36 k-points) and 14 s (126 k-points) on 16 vCPUs (AMD EPYC).", "r²SCAN single point with band energies, 3 runs (34 atoms, 36 k-points): from 7 s (bands at 15 k-points) to 13 s (bands at 85 k-points) on 16 vCPUs (AMD EPYC), summing to 29 s.", "r²SCAN+SOC single point with band energies (34 atoms, 36 k-points, with a search for the band edges over many further k-points): 31 s on 16 vCPUs (AMD EPYC).", "Together these used 21 vCPU-minutes."]}}